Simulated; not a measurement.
{"step": "CH2NH2* → CHNH2* + H*", "face": "CsCl-type RuSi(110)", "about": "Part of a network of reactions for the thermal atomic layer deposition of RuSi on itself. The slab was cut from the crystal at rev-vdW-DF2's lattice (a = 2.931 Å), and is 6.3 Å thick, with its lowest 50% of atoms held and Ru and Si outermost. In rev-vdW-DF2 it had the lowest surface energy of 8 endings of 5 low-index faces that aren't polar, each in its smallest cell, at chemical potentials midway between those of the film's equilibria with its two neighbouring solids. In rev-vdW-DF2's tests of this slab with Cl, CO and an adatom, a finer k-mesh than the energies' moved an energy of adsorption by up to 0.03 eV (1.5%), a wider cell (where the site was the same) by 0.02 eV (1.1%), and more held layers by 0.04 eV (2.2%), where the percentages are of those energies' mean size. The film is taken to be this form of the crystal, though it may grow in another, or be amorphous.", "method": "Plane-wave PAW DFT in our DFT code. rev-vdW-DF2 made the structures and vibrations, from starts that learned potentials proposed, and r²SCAN+rVV10, optB88-vdW and RPBE are single points on those structures. optB88-vdW is close kin to rev-vdW-DF2, so their agreement shows little, and RPBE has no dispersion, so it binds large fragments too weakly. A star marks what is adsorbed. Each fragment is alone in its cell on a clean face, where a film that grows is crowded and rough. Energies are electronic, with no zero-point energy unless they say so. The slab is Ru32Si32, with its lowest 32 atoms held, in a cell of 0.97 nm² by 22.5 Å, with a dipole correction. Its k-mesh is 2×2 shifted for structures and 3×3 for energies, which are extrapolated from a Gaussian smearing of 0.2 eV. Each energy had a search for lower electronic states. rev-vdW-DF2's also tested for a magnet, and the other methods have spin only where it found one. Wavenumbers are with the slab held still, so by the reduced mass the stretch of a bond to one of its atoms is too low, by up to about half where that atom is much the lighter. Reactants and products are each at their lowest found, and apart, from runs that aren't among those timed here. Atoms count as bonded within 1.22 times the sum of their covalent radii plus 0.1 Å, and hollows of different stacking aren't told apart.", "search": "The learned potential PET-MAD began 18 scans and 40 guesses with the bonds half made, and refined the lowest, which it also tried at 24 other places. Another learned potential climbed from 32 copies of the lowest tops. DFT tried 1 of the lowest paths, and a lower one may exist. Moves between sites and conformers are taken to be faster than the step. One calculator jumped between all these structures, which is the likely cause of any warning on its trajectory's energy.", "known_errors": ["Against 15 barriers of small molecules on Ru, Rh, Ir and NiAl, derived from measurements (three are those of functionals that match molecular beams, one of them RPBE), the mean absolute error was 0.41 eV (46% of the mean size) in rev-vdW-DF2, 0.50 (55%) in r²SCAN+rVV10, 0.35 (39%) in optB88-vdW and 0.16 (18%) in RPBE. On average rev-vdW-DF2 put the 7 from the gas 0.56 eV (77%) too low, the 5 splittings on the surface 0.29 eV (31%) too low and the 3 recombinations 0.28 eV (22%) too high. In rev-vdW-DF2, 29 differences between them of over 0.2 eV (0.87 on average) were 58% off, and 86% had the right sign. So rev-vdW-DF2 missed our pass mark (0.2 eV and 25%, with differences under 50% off and 85% right in sign). RPBE met it. Trends between faces are barely tested. No measured case had a halogen, a precursor or a large ligand, or was on Mo or a silicide.", "A random 162 steps were searched again on PET-MAD alone, about three times as hard and from another seed. In rev-vdW-DF2 its top was over 0.1 eV lower (about 14% of a typical barrier) in 24, and that much higher in 11. Only 10 of the lower ones were converged saddles that lead to the products, and those were at most 0.5 eV lower.", "As a test of the program alone, VASP made r²SCAN+rVV10 single points on the same structures for 1099 steps of smaller fragments without spin. Its barriers differed from our DFT code's by a mean 0.004 eV (0.6% of their mean size), and by at most 0.03."], "outcome": "The top is a saddle that was converged on DFT's forces, with a negative curvature along its mode. DFT relaxations from its two sides gave the structures before and after it. Those could stop at 0.05 eV/Å, so either may be a shelf and no true minimum.", "top_above_the_reactants_eV": {"rev-vdW-DF2": 0.74, "r²SCAN+rVV10": 0.67, "optB88-vdW": 0.81, "RPBE": 0.89, "range": "0.22 eV, 28% of their mean size (0.14 eV without RPBE)"}, "reaction_energy_eV": {"rev-vdW-DF2": 0.33, "r²SCAN+rVV10": 0.34, "optB88-vdW": 0.34, "RPBE": 0.26, "range": "0.08 eV, 25% of their mean size (0.01 eV without RPBE)", "signs": "agree"}, "rates": {"about": "By transition-state theory, at kT/h over the highest in free energy of the top and the two sides, with no tunnelling, diffusion or count of equivalent paths. Where two fragments meet, a constant is per site, and is to be multiplied by both coverages. The adsorbate's atoms vibrate harmonically on a rigid slab, with imaginary modes and those under 50 cm⁻¹ raised to that, which understates the entropy of what is loosely bound.", "°C": [200, 300, 400], "forward": {"rev-vdW-DF2_zero_point_change_to_the_top_eV": -0.13, "rev-vdW-DF2_prefactor_over_the_top_at_300_°C_per_s": "2.1e+12", "log10_rate_constant_per_s": {"rev-vdW-DF2": [5.8, 7.0, 7.8], "r²SCAN+rVV10": [6.5, 7.5, 8.3], "optB88-vdW": [5.1, 6.3, 7.3], "RPBE": [4.1, 5.6, 6.6], "range": [2.4, 1.9, 1.7], "range_without_RPBE": [1.4, 1.2, 1.0]}}, "backward": {"rev-vdW-DF2_zero_point_change_to_the_top_eV": 0.04, "rev-vdW-DF2_prefactor_over_the_top_at_300_°C_per_s": "1.9e+11", "log10_rate_constant_per_s": {"rev-vdW-DF2": [6.7, 7.4, 7.9], "r²SCAN+rVV10": [7.4, 8.0, 8.5], "optB88-vdW": [6.0, 6.9, 7.5], "RPBE": [4.2, 5.4, 6.2], "range": [3.2, 2.6, 2.3], "range_without_RPBE": [1.4, 1.1, 1.0]}}}, "in_rev-vdW-DF2": {"apart": {"CH2NH2*": "C to 1 Ru; N to 1 Ru", "CHNH2*": "C to 1 Ru", "H*": "H to 1 Ru"}, "along_the_path": {"before": {"eV_against_the_top_on_the_structures_mesh": -0.36, "parting_C1–H2_Å": 1.14, "bonded": "C to 1 Si; N to 1 Ru"}, "top": {"eV_against_the_top_on_the_structures_mesh": 0.0, "parting_C1–H2_Å": 1.6, "bonded": "C to 1 Ru and 1 Si; H to 1 Ru; N to 1 Ru"}, "after": {"eV_against_the_top_on_the_structures_mesh": -0.25, "parting_C1–H2_Å": 2.39, "bonded": "C to 1 Ru and 1 Si; H to 1 Ru; N to 1 Ru"}}, "at_the_top": {"bonds_to_the_slab_Å": {"C1–Si(s)": [1.9], "C1–Ru(s)": [2.26], "H2–Ru(s)": [1.65], "N4–Ru(s)": [2.2]}, "own_bonds_Å": {"C1–H3": 1.1, "C1–N4": 1.47, "N4–H5": 1.03, "N4–H6": 1.03}, "bader_charge_e": -0.73, "bader_charges_e": {"C1": -0.47, "H2": -0.05, "H3": 0.04, "N4": -0.98, "H5": 0.37, "H6": 0.37}, "work_function_eV": {"clean": 5.14, "with_it": 4.24}, "d_band_centre_of_the_bonded_atoms_when_clean_eV": -1.33, "largest_move_of_a_slab_atom_Å": 0.23, "wavenumbers_cm-1": "805i 208 253 380 422 555 618 652 958 980 1009 1141 1224 1563 1884 2941 3309 3380", "structure_Å": "C1 0.00 0.00 1.54; H2 0.46 -1.53 1.62; H3 -0.69 -0.20 2.37; N4 1.26 0.65 1.93; H5 1.10 1.57 2.36; H6 1.82 0.08 2.58; Si(s) -0.75 0.91 0.05; Ru(s) 0.41 -1.57 -0.03; Ru(s) 2.13 0.76 -0.09"}}, "run_times": ["a search for a fragment's poses with the learned potential PET-MAD (70 atoms): 102 s on 16 vCPUs (AMD EPYC).", "a search for a step's saddles with the learned potential PET-MAD (70 atoms): 487 s on 16 vCPUs (AMD EPYC).", "rev-vdW-DF2 search for a saddle and its ends in our DFT code, with the learned potential PET-MAD choosing the steps (70 atoms): 270 s on 16 vCPUs (Intel Xeon).", "rev-vdW-DF2 relaxation of a slab in our DFT code (64 atoms): 22 s on 16 vCPUs (AMD EPYC).", "rev-vdW-DF2 single point on a slab in our DFT code, with a search for lower electronic states, 3 runs (64 to 70 atoms): 13 to 137 s each on 16 vCPUs (AMD EPYC).", "r²SCAN+rVV10 single point on a slab in our DFT code, with a search for lower electronic states, 2 runs (64 to 70 atoms): 57 to 86 s each on 16 vCPUs (AMD EPYC).", "optB88-vdW single point on a slab in our DFT code, with a search for lower electronic states, 2 runs (64 to 70 atoms): 25 to 45 s each on 16 vCPUs (AMD EPYC, Intel Xeon).", "RPBE single point on a slab in our DFT code, with a search for lower electronic states, 2 runs (64 to 70 atoms): 15 to 55 s each on 16 vCPUs (AMD EPYC).", "searches for saddles and their ends with a learned potential, and not DFT (70 atoms): 12 s on one shared H100.", "rev-vdW-DF2 force constants of an adsorbate by finite differences in our DFT code (70 atoms): 303 s on 16 vCPUs (AMD EPYC)."]}